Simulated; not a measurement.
{"formula": "NaAcO2", "space_group": "I4_1/amd", "property": "Bader charges", "method": {"name": "r²SCAN, with Bader's analysis of the density", "program": "our DFT code", "known_error": "In our tests on over 100 crystals, our DFT code's and VASP's mean charges of an element differed by 0.01 e in the median, and by about 0.3 e at most, in perchlorates, where our DFT code's match a calculation with all the electrons."}, "notes": ["A Bader charge is not an oxidation state: in a salt it's usually smaller, and in an alloy it also counts how the atoms share the space.", "Our own script averages the atoms' charges, and gives any maximum of the density on a bond between two like atoms of a non-metal or metalloid to those atoms.", "The values leave out spin–orbit coupling.", "The remaining notes are on the crystal's structure and ground state.", "The gap in r²SCAN is typically 20 to 30% too narrow, by our tests.", "With spin–orbit coupling a gap in r²SCAN is usually too narrow, so it needn't be nearer the real one than the gap without."], "caution": "The crystal's structure or ground state is in some doubt; see the notes after the results.", "structure": {"origin_choice": 2, "cell": {"a": 4.925, "c": 12.052}, "sites": [["Na", "4a", 0, 0.75, 0.125], ["Ac", "4b", 0, 0.25, 0.375], ["O", "8e", 0, 0.25, 0.1614]], "relaxed_in": "r²SCAN", "starting_structure": "a calculated one from the Alexandria database"}, "values": {"mean_charges_e": {"Na": 0.86, "Ac": 2.18, "O": -1.52}, "mean_basin_volumes_Å3": {"Na": 10.0, "Ac": 23.0, "O": 20.0}}, "ground_state": {"method": "r²SCAN", "program": "our DFT code", "energy_above_hull_meV_per_atom": 0, "magnetic_order": "none"}, "notes_on_the_results": {"notes": ["The remaining notes are on the crystal's structure and ground state.", "Learned potentials relaxed some other structures of this formula and put them higher, and DFT didn't calculate them, so one may still be lower."]}, "run_times": {"this_property": ["Our DFT code, r²SCAN single point with Bader charges (8 atoms, 243 k-points): 23 s on 4 vCPUs (Intel Xeon)."]}}